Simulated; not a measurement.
{"formula": "TiGe2", "space_group": "Cmcm", "property": "relaxed structure and formation energy", "method": {"name": "r²SCAN", "program": "dft", "known_error": "On alloys and other crystals with few anions or none in our tests, it missed measured formation enthalpies by 0.05 eV per atom and volumes by 1.5% on average. Its competing phases and elements may have used one too. Put on one zero, their energies agreed within 0.13 meV per atom in nine of ten, but about one magnetic run in fifty ended in another state."}, "notes": ["A learned potential took the relaxation's first steps, and DFT finished it. No distortion of lower symmetry was looked for, except any that an order of spins or orbitals brings, so the crystal may be unstable against one.", "The hull is built from a list of measured and predicted phases of these elements, in the same method. Most of those were relaxed by a learned potential and then loosely by DFT, which in a few left the potential's cell as it was.", "In our tests the cohesive energies of 22 transition metals missed by 0.4 eV per atom on average, and a compound carries its elements' errors in proportion.", "The states at the Fermi level are averaged over about 0.1 eV.", "A label such as Ge1 counts that element's sites, in the structure's order.", "The formation energy is relative to ω-Ti (lower in r²SCAN than its usual form) and diamond Ge."], "values": {"formation_energy_eV_per_atom": -0.403, "energy_above_hull_meV_per_atom": 39, "cohesive_energy_eV_per_atom": 4.55, "band_gap_eV": 0.0, "states_at_fermi_level_per_eV_per_atom": 0.26, "unenhanced_sommerfeld_coefficient_mJ_per_K2_per_mol_of_atoms": 0.62, "density_g_per_cm3": 6.65, "volume_Å3_per_atom": 16.07, "magnetic_order": "none", "dimensions_of_bonding": 3, "is_polar": false, "nearest_neighbours_Å": {"Ge–Ge": 2.54, "Ti–Ge": 2.67}, "neighbours": {"Ti": "10 Ge at 2.67 to 3.02 Å", "Ge1": "2 Ge at 2.54 Å and 6 Ti (4 at 2.67 and 2 at 3.02 Å)", "Ge2": "4 Ge at 2.59 Å and 4 Ti (2 at 2.75 and 2 at 2.77 Å)"}, "shortest_distances_of_other_pairs_Å": {"Ti–Ti": 3.56}, "lowest_mixture_of_other_formulas": [{"formula": "Ti5Ge4", "space_group": "Pnma", "share_of_atoms": 0.6, "formation_energy_eV_per_atom": -0.737, "structure_is_from": "the Materials Project"}, {"formula": "Ge", "share_of_atoms": 0.4}], "energy_above_that_mixture_meV_per_atom": 39}, "measured": ["Measured on TiGe2 (Fddd): band gap 0 eV (metallic, no gap).", "Measured on TiGe2 (TiSi2 type, Fddd): density 6.69 g/cm³ (X-ray).", "Measured on TiGe2 (Fddd): volume 15.97 Å³/atom (diffraction)."], "structure": {"cell": {"a": 3.657, "b": 14.356, "c": 3.674}, "sites": [["Ti", "4c", 0, 0.1063, 0.25], ["Ge", "4c", 0, 0.4387, 0.25], ["Ge", "4c", 0, 0.7497, 0.25]], "relaxed_in": "r²SCAN", "before_relaxation": {"source": "a calculated one from the Open Quantum Materials Database", "space_group": "Cmcm", "cell": {"a": 3.677, "b": 14.306, "c": 3.712}, "sites": [["Ti", "4c", 0, 0.1054, 0.25], ["Ge", "4c", 0, 0.4374, 0.25], ["Ge", "4c", 0, 0.7498, 0.25]]}}, "notes_on_the_results": {"notes": ["Another structure of this formula, one from the Materials Project in space group Fddd, lies 10 meV per atom above the crystal.", "The relaxed crystal is itself among the listed phases, one built by analogy with a form of HfGe₂.", "No lower state came from starting with parallel spins.", "Its electrons could fill whole bands, but these overlap the next by at least 0.79 eV."]}, "run_times": {"relaxation_and_ground_state": ["The learned potential PET-MAD, first guess at the structure, which DFT may not use (6 atoms): 10 s on 4 vCPUs (Intel Xeon).", "r²SCAN single point, 5 runs (6 atoms): from 5 s (320 k-points, light settings) to 12 s (1,080 k-points) on 4 vCPUs (AMD EPYC), summing to 40 s.", "r²SCAN relaxation (6 atoms, 384 k-points, 5 steps): 13 s on 4 vCPUs (AMD EPYC).", "r²SCAN relaxation (6 atoms, 1,080 k-points, 4 steps): 8 s on 16 vCPUs (AMD EPYC).", "r²SCAN single point with band energies (6 atoms, 540 k-points, bands at 369 k-points): 8 s on 16 vCPUs (AMD EPYC).", "Together these used 8.5 vCPU-minutes."]}}